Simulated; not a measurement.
{"formula": "C14H14Cu2I2N4", "space_group": "P-1", "property": "relaxed structure and formation energy", "method": {"name": "r²SCAN+rVV10", "program": "dft", "known_error": "On molecular and organic crystals with hydrogen in our tests, none with a Hubbard U, it put 14 formation energies 0.1 eV per atom below their measured enthalpies, and made volumes 5% too small, on average. Its competing phases and elements may have used any of our builds. Put on one zero, their energies agreed within 0.13 meV per atom in nine of ten, but about one magnetic run in fifty ended in another state."}, "notes": ["The values with spin–orbit coupling rest on a further run, with no atom moved. All the others leave it out.", "The hull is built from a list of measured and predicted phases of these elements, in the same method. Most of those were relaxed by a learned potential and then loosely by DFT, which in a few left the potential's cell as it was.", "In our tests the cohesive energies of 22 transition metals missed by 0.4 eV per atom on average, and a compound carries its elements' errors in proportion.", "The formation energy leaves out zero-point energy, which matters with so much hydrogen.", "An organic compound can lie far above the hull and still keep, since its bonds change only over high barriers.", "The groups are judged by their atoms' distances, and leave out bonds to metals.", "A label such as C1 counts that element's sites, in the structure's order.", "The formation energy is relative to fcc Cu, graphite, N₂ molecules, H₂ molecules and solid I₂.", "Our list of phases has no other structure of this formula, so none was compared.", "r²SCAN binds monovalent Cu in halides too weakly against divalent Cu and the metal, by 0.3 to 0.5 eV for each Cu atom in our tests against measurement. So it makes the real CuCl, CuBr and CuI unstable, and halides with less Cu too stable.", "r²SCAN+rVV10 puts Cu's and Ag's filled d levels too high, so such a compound's gap is typically 0.6 to 1.1 eV too narrow, and can close."], "structure": {"cell": {"a": 7.659, "b": 8.025, "c": 8.108, "alpha": 117.74, "beta": 89.98, "gamma": 109.75}, "sites": [["Cu", "2i", 0.1635, 0.397, 0.3694], ["C", "2i", 0.0423, 0.0198, 0.9226], ["C", "2i", 0.1561, 0.0117, 0.3183], ["C", "2i", 0.3165, 0.0589, 0.6138], ["C", "2i", 0.3119, 0.1197, 0.4789], ["C", "2i", 0.3869, 0.6605, 0.2271], ["C", "2i", 0.4676, 0.1754, 0.7657], ["C", "2i", 0.4669, 0.283, 0.4939], ["N", "2i", 0.099, 0.1061, 0.2519], ["N", "2i", 0.3831, 0.611, 0.3651], ["H", "2i", 0.0881, 0.182, 0.9673], ["H", "2i", 0.0874, 0.8461, 0.2553], ["H", "2i", 0.1635, 0.9744, 0.8992], ["H", "2i", 0.204, 0.9239, 0.5989], ["H", "2i", 0.2656, 0.5695, 0.1119], ["H", "2i", 0.477, 0.1387, 0.8774], ["H", "2i", 0.4749, 0.3228, 0.3825], ["I", "2i", 0.1418, 0.5501, 0.7432]], "relaxed_in": "r²SCAN+rVV10", "before_relaxation": {"source": "a measured one from the Crystallography Open Database", "space_group": "P-1", "cell": {"a": 7.778, "b": 7.996, "c": 8.223, "alpha": 117.41, "beta": 91.39, "gamma": 109.24}, "sites": [["Cu", "2i", 0.1504, 0.4061, 0.3813], ["C", "2i", 0.0403, 0.0225, 0.9265], ["C", "2i", 0.1606, 0.0109, 0.3127], ["C", "2i", 0.316, 0.0658, 0.6134], ["C", "2i", 0.3167, 0.121, 0.4742], ["C", "2i", 0.3864, 0.6579, 0.2334], ["C", "2i", 0.4656, 0.1851, 0.7665], ["C", "2i", 0.4704, 0.2804, 0.4894], ["N", "2i", 0.0994, 0.1042, 0.2492], ["N", "2i", 0.3809, 0.6117, 0.3692], ["H", "2i", 0.0737, 0.1657, 0.9662], ["H", "2i", 0.1045, 0.8695, 0.255], ["H", "2i", 0.1517, 0.9926, 0.9087], ["H", "2i", 0.2191, 0.9537, 0.6038], ["H", "2i", 0.2857, 0.5812, 0.132], ["H", "2i", 0.4669, 0.1606, 0.8666], ["H", "2i", 0.4703, 0.3147, 0.3956], ["I", "2i", 0.1448, 0.5481, 0.7476]]}}, "values": {"formation_energy_eV_per_atom": -0.022, "energy_above_hull_meV_per_atom": 225, "cohesive_energy_eV_per_atom": 4.77, "band_gap_eV": 1.27, "gap_is_direct": false, "least_direct_gap_eV": 1.36, "density_g_per_cm3": 2.52, "volume_Å3_per_atom": 11.32, "magnetic_order": "none", "formation_energy_with_spin_orbit_eV_per_atom": -0.021, "band_gap_with_spin_orbit_eV": 1.25, "least_direct_gap_with_spin_orbit_eV": 1.34, "covalent_groups_of_non_metals_per_formula_unit": {"C14H14N4": 1}, "dimensions_of_bonding": 2, "is_polar": false, "nearest_neighbours_Å": {"C–H": 1.08, "C–N": 1.29, "C–C": 1.38, "Cu–N": 1.94, "Cu–I": 2.72}, "neighbours": {"Cu": "2 N at 1.94 and 1.97 Å (130° apart) and 2 I at 2.72 and 2.74 Å [CuN₂I₂ tetrahedron, angles 97 to 130°]", "C1": "2 H at 1.09 and 1.10 Å (110° apart), 1 N at 1.46 Å and 1 C at 1.53 Å (N–C–C 109°)", "C2, C5 and C7": "1 H at 1.08 to 1.09 Å, 1 N at 1.29 to 1.35 Å and 1 C at 1.38 to 1.46 Å (N–C–C 122 to 123°)", "C3 and C6": "1 H at 1.08 to 1.09 Å and 2 C at 1.38 to 1.39 Å (C–C–C 118 to 119°)", "C4": "3 C (2 at 1.39 and 1 at 1.46 Å)", "N1": "2 C at 1.29 and 1.46 Å (117° apart) and 1 Cu at 1.94 Å", "N2": "2 C at 1.34 and 1.35 Å (118° apart) and 1 Cu at 1.97 Å", "H1, H2, H3, H4, H5, H6 and H7": "1 C at 1.08 to 1.10 Å", "I": "2 Cu at 2.72 and 2.74 Å (83° apart)"}, "shortest_distances_of_other_pairs_Å": {"Cu–C": 2.88, "Cu–Cu": 3.61}, "lowest_mixture_of_other_formulas": [{"formula": "C", "share_of_atoms": 0.389}, {"formula": "NH4I", "space_group": "P4/nmm", "share_of_atoms": 0.333, "formation_energy_eV_per_atom": -0.499, "structure_is_from": "the Materials Project"}, {"formula": "NH3", "space_group": "P2_13", "share_of_atoms": 0.222, "formation_energy_eV_per_atom": -0.365, "structure_is_from": "the Materials Project"}, {"formula": "Cu", "share_of_atoms": 0.056}], "energy_above_that_mixture_meV_per_atom": 225}, "measured": ["Measured at 150 K: a = 7.778 Å, b = 7.996 Å, c = 8.223 Å, α = 117.41°, β = 91.39° and γ = 109.24° (Inorganica Chimica Acta 404, 131, 2013; COD 1517752). The relaxed volume is 2.7% smaller. In the measured cell, the relaxed fractional coordinates put every atom but H within 0.16 Å of its measured place, and every H within 0.26 Å. A measured place of H is often rough, above all where it was found with X-rays, which hardly see H and put it too near the atom that it is bonded to.", "Measured: volume 11.64 Å³/atom (150 K, diffraction)."], "notes_on_the_results": {"notes": ["DFT reaches this structure both by itself and after a learned potential has taken the relaxation's first steps. No distortion of lower symmetry was looked for, except any that an order of spins or orbitals brings, so the crystal may be unstable against one.", "Through its 2 N and 2 I, Cu shares an edge with 1 Cu. That count leaves out C.", "The strongest bonds, judged by their lengths, form layers, and the shortest contact between those is H–H at 2.31 Å. Between atoms other than H it is C–C at 3.27 Å.", "No moments survive from a start with parallel spins.", "The band gap is indirect, from the zone-boundary point k = (0.5, 0, 0) to a point near k = (0.11, −0.17, 0.39). The least direct gap lies at the zone-boundary point k = (0.5, 0, 0). Here k is in the reciprocal axes of the conventional cell."]}, "run_times": {"relaxation_and_ground_state": ["The learned potential PET-MAD, first guess at the structure, which DFT may not use (36 atoms): 25 s on 4 vCPUs (AMD EPYC).", "r²SCAN+rVV10 single point, 3 runs (36 atoms, 3×3×3 k-mesh): from 7 s to 15 s (spin-polarised) on 16 vCPUs (AMD EPYC), summing to 33 s.", "r²SCAN+rVV10 relaxation, 4 runs (36 atoms): from 18 s (100 k-points, 2 steps) to 35 s (3×3×3 k-mesh, 13 steps) on 16 vCPUs (AMD EPYC), summing to 94 s.", "r²SCAN+rVV10 single point with band energies, 2 runs (36 atoms, 3×3×3 k-mesh): 13 s (bands at 54 k-points) and 20 s (bands at 125 k-points) on 16 vCPUs (AMD EPYC).", "r²SCAN+rVV10+SOC single point with band energies (36 atoms, 3×3×3 k-mesh, bands at 14 k-points): 21 s on 16 vCPUs (AMD EPYC).", "Together these used 50 vCPU-minutes."]}}